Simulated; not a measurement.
{"formula": "Rb2KUCl6", "space_group": "C2/m", "property": "effective masses", "method": {"name": "r²SCAN+U without spin–orbit coupling or phonons, as the bare bands' conductivity masses, averaged over each edge's carriers at 300 K", "program": "The DFT code and BoltzTraP2 26.3.1"}, "notes": ["A carrier's mass is the harmonic mean over directions.", "The distance to the next band is the least at one k-point, among the states within 0.1 eV of the edge.", "A density-of-states mass is that of one band with both spins which would hold as many carriers.", "The moments are held in their order, which a real crystal may have lost at 300 K. Another order, even of nearly the same energy, can halve or double a heavy mass.", "Values are capped at 50 mₑ. A heavier mass is only rough, and the interpolation's noise can make it far too light.", "These masses can depend strongly on the U, and with the same U two codes differed by a quarter in one of our tests. Real carriers in such a crystal may hop as small polarons, which are left out.", "In reality an actinide's 5f bands are much changed by spin–orbit coupling and by correlation, which are left out, so the figures for any edge that is made of them are only a rough guide.", "Coordinates of k are in the reciprocal axes of the conventional cell.", "The remaining notes are on the crystal's structure and ground state.", "The ground state's moments on uranium are the spins alone, without the orbital moments that spin–orbit coupling brings. The real moments on uranium, and their order, may be quite different, or they may vanish.", "In our tests on UO₂, CeO₂ and CeF₃, the gap in r²SCAN+U was about 1 to 3 eV too narrow (against the measured gaps in Chen and Kaltsoyannis, J. Phys. Chem. C 126, 11426, 2022; Lukens et al., Chemical Science, 2023; and Itoh et al., Journal of Luminescence, 2009).", "With spin–orbit coupling a gap in r²SCAN+U is usually too narrow, so it needn't be nearer the real one than the gap without.", "r²SCAN+U can choose the wrong magnetic order, or give one to a crystal that really has none."], "caution": "Some of these results are doubtful; see the notes after them.", "structure": {"cell": {"a": 13.481, "b": 7.873, "c": 8.018, "beta": 124.2}, "sites": [["Rb", "4i", 0.2468, 0, 0.7249], ["K", "2a", 0, 0, 0], ["U", "2d", 0, 0.5, 0.5], ["Cl", "4i", 0.2688, 0, 0.1546], ["Cl", "8j", 0.0676, 0.2557, 0.3344]], "relaxed_in": "r²SCAN+U (U = 1 eV on uranium)", "starting_structure": "a calculated one from the Alexandria database"}, "values": {"electron_mass_mₑ": 0.55, "electron_masses_by_direction_mₑ": {"at 7° from [10−1]": 0.51, "across that direction": 0.58}, "electron_density_of_states_mass_mₑ": 0.35, "effective_density_of_conduction_states_at_300_K_per_cm3": 5.1e+18, "conduction_bottom_at": "Γ", "distance_to_the_next_conduction_band_of_its_spin_eV": 0.24, "distance_to_the_conduction_bottom_of_the_other_spin_eV": 0.08, "hole_mass_mₑ": "over 50", "hole_masses_by_direction_mₑ": {"along b": "over 50", "at 15° from a": "over 50", "at 15° from the normal to the ab plane": "over 50"}, "hole_density_of_states_mass_mₑ": 34, "effective_density_of_valence_states_at_300_K_per_cm3": 4.9e+21, "valence_top_at": "zone-boundary point k = (0.5, 0.5, −0.5)", "distance_to_the_next_valence_band_of_its_spin_eV": 0.0, "distance_to_the_valence_top_of_the_other_spin_eV": "over 3"}, "ground_state": {"method": "r²SCAN+U", "program": "dft", "energy_above_hull_meV_per_atom": 30, "magnetic_order": "ferromagnetic", "kind_of_order_is_decided_in_this_method": false}, "notes_on_the_results": {"notes": ["The valence band comes within 0.02 eV of its top at Γ too.", "Holes, whose edge lies at the zone-boundary point k = (0.5, 0.5, −0.5): 210 mₑ along b, 530 at 15° from a and 950 at 15° from the normal to the ab plane, with a harmonic mean of 390. Their band comes within 0.02 eV of that edge at Γ, where the gap counts as direct. Their density-of-states mass, that of one band with both spins which would hold as many carriers as all their valleys do, is 33.6 mₑ. At the edge's own wavevector, the next band of its spin lies 0.01 eV lower. Among the states within 0.1 eV of the edge, that vertical distance falls to zero. The other spin's edge lies about 3.44 eV lower.", "The interpolation failed our checks on a uniform k-mesh of 160 points, so these masses are from one of 1,210, with any finer points near the band edges.", "The remaining notes are on the crystal's structure and ground state.", "The magnetic order is undecided, since the lowest states are too close to rank with confidence. The spins lie 7.8 Å or more apart and hardly couple, so they would be paramagnetic at all but the lowest temperatures."], "on_the_method": {"known_error": "We have no test on magnets or on bands as narrow as its holes', whose masses depend strongly on the functional and the U, and whose real carriers often hop as small polarons."}}, "run_times": {"this_property": ["r²SCAN+U single point with band energies, 20 runs (10 atoms, 120 k-points, spin-polarised): from 12 s (bands at 1 k-point) to 2.2 min (bands at 547 k-points) on 16 vCPUs, summing to 21 min.", "BoltzTraP2, band interpolation and Boltzmann transport, 2 runs (10 atoms, 9 bands): 5 s (208 irreducible k-points) and 11 s (695 irreducible k-points) on 4 vCPUs (Intel Xeon).", "BoltzTraP2, band interpolation and Boltzmann transport (10 atoms, 9 bands, 1,891 irreducible k-points): 5.2 min on 32 vCPUs (Intel Xeon).", "Together these used 8.4 vCPU-hours."]}}